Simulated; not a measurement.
{"formula": "ScZrAg", "space_group": "C2/m", "property": "Bader charges", "method": {"name": "r²SCAN, with Bader's analysis of the density", "program": "our DFT code", "known_error": "In our tests on over 100 crystals, our DFT code's and VASP's mean charges of an element differed by 0.01 e in the median, and by about 0.3 e at most, in perchlorates, where our DFT code's match a calculation with all the electrons."}, "notes": ["A Bader charge is not an oxidation state: in a salt it's usually smaller, and in an alloy it also counts how the atoms share the space.", "Our own script averages the atoms' charges, and gives any maximum of the density on a bond between two like atoms of a non-metal or metalloid to those atoms.", "Electrons between the atoms, as in an electride, count as an atom's unless the density has a maximum there."], "values": {"mean_charges_e": {"Sc": 1.36, "Zr": -0.23, "Ag": -1.13}, "mean_basin_volumes_Å3": {"Sc": 12.9, "Zr": 25.3, "Ag": 25.3}}, "structure": {"cell": {"a": 10.179, "b": 3.217, "c": 8.506, "beta": 114.2}, "sites": [["Sc", "4i", 0.0019, 0, 0.2111], ["Zr", "4i", 0.347, 0, 0.438], ["Ag", "4i", 0.3149, 0, 0.9041]], "relaxed_in": "r²SCAN", "starting_structure": "a calculated one from the Alexandria database"}, "ground_state": {"method": "r²SCAN", "program": "our DFT code", "energy_above_hull_meV_per_atom": 52, "magnetic_order": "none"}, "run_times": {"this_property": ["Our DFT code, r²SCAN single point with Bader charges (6 atoms, 735 k-points): 54 s on 4 vCPUs (Intel Xeon)."]}}